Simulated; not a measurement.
{"formula": "Hf2ZnIn", "space_group": "I4/mmm", "property": "electric field gradients and quadrupole couplings", "method": {"name": "r²SCAN", "program": "dft", "known_error": "In our tests on 74 crystals, 83 quadrupole couplings of various elements lay typically 10% from the measured ones, and within 25% four times in five, though small ones can be far off."}, "notes": ["The gradients are for atoms at rest. Vzz is the tensor's principal value of largest size. A coupling is the size of eQVzz/h, for the isotope's tabulated quadrupole moment Q (Stone, IAEA, INDC(NDS)-0833, 2021).", "Spin–orbit coupling is left out, which can move the gradients at and beside Hf and In. In our tests it moved some heavy elements' by next to nothing, and Bi's in Bi₂Se₃ by over half."], "caution": "Some of these results are doubtful; see the notes after them.", "values": {"sites": {"Hf": {"Vzz_1e21_V_per_m2": 14.3, "asymmetry": 0.0, "isotope": "177Hf", "quadrupole_coupling_size_MHz": 1166, "highest_NQR_line_MHz": 250}, "Zn": {"Vzz_1e21_V_per_m2": -4.95, "asymmetry": 0.0, "isotope": "67Zn", "quadrupole_coupling_size_MHz": 14.6, "highest_NQR_line_MHz": 4.38}, "In": {"Vzz_1e21_V_per_m2": -10.9, "asymmetry": 0.0, "Vzz_axis": "along c", "isotope": "115In", "quadrupole_coupling_size_MHz": 203, "highest_NQR_line_MHz": 33.9}}}, "structure": {"cell": {"a": 4.321, "c": 8.393}, "sites": [["Hf", "4d", 0, 0.5, 0.25], ["Zn", "2a", 0, 0, 0], ["In", "2b", 0, 0, 0.5]], "relaxed_in": "r²SCAN", "starting_structure": "a calculated one from the Alexandria database"}, "ground_state": {"method": "r²SCAN", "program": "dft", "energy_above_hull_meV_per_atom": 62, "magnetic_order": "none"}, "notes_on_the_results": {"notes": ["By Löwdin's projections, In's p orbital along the axis of Vzz holds 0.98 electrons, and the two across it 0.93 each on average. These counts move charge from anions to cations, so they compare only between sites with like neighbours, and to about 0.03 electron. In our tests an imbalance of under 0.2 electron followed the gradient poorly.", "At Hf and Zn, a coarser mesh of k-points may change the gradient by up to a quarter, or by 0.04 × 10²¹ V/m² where it is small."]}, "run_times": {"this_property": ["r²SCAN single point with electric field gradients (4 atoms, 16,000 k-points): 11 s on 16 vCPUs (AMD EPYC).", "r²SCAN single point with electric field gradients (4 atoms, 5,488 k-points): 47 s on 4 vCPUs (Intel Xeon).", "r²SCAN single point (4 atoms, 3,200 k-points): 37 s on 4 vCPUs (Intel Xeon).", "Together these used 8.5 vCPU-minutes."]}}